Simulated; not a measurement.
{"material": "Rh(001) on N-ended Ta₂N(−12−11) (ε-Fe₂N structure)", "family": "metal films on ceramics with which they would react", "design": {"metal": "Rh(001)", "substrate": "Ta2N(-12-11):N"}, "interface": "Rh(001) on N-ended Ta₂N(−12−11) (ε-Fe₂N structure)", "metal_structure": "fcc", "model": "A clean film on a clean face, at 0 K. It is strained to a common cell with at least six of its atoms to a layer, and never to a smaller one or a multiple of that, even where the two lattices match, so it usually meets the face at many different sites. The work of adhesion is the work to part them, or twice the metal's surface energy if that is less. The contact angle follows from it by the Young–Dupré equation.", "method": "r²SCAN+rVV10 with PAW at 450 eV, in the DFT code. The learned potential PET-MAD searched for the face's reconstruction and the film's placing, and DFT relaxed the lowest that it found, with the ceramic's lower half held and the film's outer layers rigid. There is no dipole correction. Each material's crystal and surface energy, and an insulator's band edges, were calculated once beforehand, and aren't among this design's timed runs.", "check_against_measurements": {"summary": "This method failed its check. On 45 pairs that would react, changes in the work of adhesion were 1.3 J/m² from those of liquid drops, mostly read at second hand, where 0.45 was allowed and predicting none gives 0.94. Under half of the large changes had the right sign. The drops' works were divided by 0.78, for temperature. A real drop lies on the products of its reaction, while this film lies on the unreacted crystal. The angle was not scored, and the height and any barrier are unchecked.", "properties": {}}, "warnings": ["This face's ending names its highest atoms, or an ionic crystal's highest cation, which needn't make up its whole outer plane.", "To fit the cell, the film is strained by over 7% in one direction, far more than a thick film would hold. The work to part is that strained film's, while the metal's surface energy, which sets the contact angle and caps the work of adhesion, is the unstrained one."], "work_of_adhesion_J_per_m2": 4.75, "work_to_part_J_per_m2": 4.75, "work_to_part_before_sides_relax_J_per_m2": 5.68, "work_to_part_by_PET_MAD_J_per_m2": 4.18, "given_back_as_sides_relax_J_per_m2": {"film": 0.32, "ceramic": 0.61}, "contact_angle_degrees": 57, "metal_surface_energy_J_per_m2": 3.08, "ceramic_surface_energy_mean_of_both_faces_J_per_m2": 2.78, "first_layer_above_highest_ceramic_atom_angstrom": 1.27, "first_layer_to_nearest_ceramic_atom": {"Rh–Ta": {"least_angstrom": 2.43, "mean_angstrom": 2.64, "film_atoms": 14, "film_atoms_near_the_least": 12, "near_means_within_angstrom": 0.35}, "Rh–N": {"least_angstrom": 1.96, "mean_angstrom": 2.56, "film_atoms": 14, "film_atoms_near_the_least": 7, "near_means_within_angstrom": 0.35}}, "in_the_top_angstrom_of_a_cell_of_the_bare_face": "3 N and 2 Ta", "area_angstrom2": 102.1, "film_principal_strains": [0.0802, -0.0589], "angle_as_laid_between_film_shortest_in_plane_bond_and_face_shortest_repeat_degrees": 32.6, "k_mesh": [4, 2, 1], "crystals": ["Ta₂N is indexed in P-31m, with a = 5.279 Å, c = 4.921 Å, as DFT relaxed it. It started from the Materials Project's entry mp-1079438, which PET-MAD relaxed first."], "structure_relaxed_by_PET_MAD": {"cell_angstrom": [[7.217, 0.0, 0.0], [2.849, 14.149, 0.0], [0.0, 0.0, 26.184]], "elements": ["Ta", "Ta", "Ta", "Ta", "Ta", "Ta", "N", "N", "N", "N", "Ta", "Ta", "Ta", "Ta", "Ta", "Ta", "N", "N", "Ta", "Ta", "Ta", "Ta", "Ta", "Ta", "N", "N", "N", "N", "Ta", "Ta", "Ta", "Ta", "Ta", "Ta", "N", "N", "Ta", "Ta", "Ta", "Ta", "Ta", "Ta", "N", "N", "N", "N", "Ta", "Ta", "Ta", "Ta", "Ta", "Ta", "N", "N", "Ta", "Ta", "Ta", "Ta", "Ta", "Ta", "N", "N", "N", "N", "Ta", "Ta", "Ta", "Ta", "Ta", "Ta", "N", "N", "Rh", "Rh", "Rh", "Rh", "Rh", "Rh", "Rh", "Rh", "Rh", "Rh", "Rh", "Rh", "Rh", "Rh", "Rh", "Rh", "Rh", "Rh", "Rh", "Rh", "Rh", "Rh", "Rh", "Rh", "Rh", "Rh", "Rh", "Rh", "Rh", "Rh", "Rh", "Rh", "Rh", "Rh", "Rh", "Rh", "Rh", "Rh", "Rh", "Rh", "Rh", "Rh", "Rh", "Rh", "Rh", "Rh", "Rh", "Rh", "Rh", "Rh", "Rh", "Rh", "Rh", "Rh", "Rh", "Rh"], "positions_angstrom": [[1.958, 1.602, 5.676], [3.382, 8.676, 5.676], [7.266, 3.865, 5.649], [8.69, 10.94, 5.649], [5.224, 6.359, 5.649], [6.648, 13.434, 5.649], [7.007, 1.796, 5.5], [8.431, 8.871, 5.5], [3.145, 6.513, 5.501], [4.569, 13.588, 5.501], [2.906, 4.387, 5.88], [4.33, 11.462, 5.88], [4.875, 1.981, 5.88], [6.3, 9.056, 5.88], [8.278, 6.776, 5.95], [9.702, 13.851, 5.95], [6.759, 5.533, 6.813], [8.183, 12.608, 6.813], [5.252, 4.3, 7.81], [6.677, 11.374, 7.81], [7.16, 1.908, 7.843], [8.584, 8.983, 7.843], [3.284, 6.642, 7.844], [4.708, 13.716, 7.844], [3.113, 4.486, 7.971], [4.538, 11.561, 7.971], [5.013, 2.166, 7.97], [6.437, 9.24, 7.97], [4.836, 0.018, 8.198], [6.26, 7.093, 8.198], [0.973, 4.736, 8.197], [2.398, 11.811, 8.197], [2.894, 2.368, 8.208], [4.318, 9.442, 8.208], [1.424, 1.166, 9.18], [2.849, 8.241, 9.18], [8.577, 7.014, 10.171], [9.995, 14.097, 10.154], [3.312, 4.662, 10.204], [4.754, 11.75, 10.174], [5.225, 2.351, 10.2], [6.659, 9.394, 10.177], [5.025, 0.2, 10.377], [6.446, 7.265, 10.361], [1.173, 4.891, 10.383], [2.611, 11.968, 10.355], [0.947, 2.765, 10.485], [2.359, 9.845, 10.473], [2.894, 0.367, 10.489], [4.315, 7.469, 10.482], [6.251, 5.13, 10.617], [7.681, 12.194, 10.566], [4.752, 3.926, 11.634], [6.212, 10.964, 11.552], [3.28, 2.686, 12.68], [4.723, 9.789, 12.588], [5.162, 0.365, 12.556], [6.533, 7.401, 12.544], [1.332, 4.993, 12.595], [2.806, 12.061, 12.522], [1.154, 2.847, 12.58], [2.607, 9.967, 12.625], [3.035, 0.542, 12.611], [4.448, 7.696, 12.62], [4.245, 5.604, 12.898], [5.823, 12.567, 12.926], [6.316, 3.196, 12.912], [7.72, 10.194, 12.891], [0.991, 0.776, 12.898], [2.371, 7.902, 12.853], [8.104, 6.73, 13.606], [9.485, 13.653, 13.569], [10.274, 18.299, 15.061], [12.295, 20.272, 14.968], [10.078, 14.436, 15.262], [12.01, 16.36, 15.104], [13.899, 18.248, 14.911], [8.59, 20.253, 14.992], [7.7, 8.313, 14.907], [9.723, 10.269, 14.884], [11.534, 12.289, 14.942], [13.553, 14.257, 14.959], [8.21, 16.16, 14.872], [11.496, 8.288, 14.917], [13.283, 10.388, 14.84], [8.029, 12.293, 14.533], [8.454, 18.318, 16.92], [10.458, 20.358, 16.942], [8.113, 14.245, 16.914], [10.115, 16.345, 16.948], [12.131, 18.349, 16.925], [14.03, 20.336, 16.899], [5.934, 8.192, 16.928], [7.869, 10.189, 16.81], [9.746, 12.19, 16.882], [11.852, 14.306, 16.974], [13.773, 16.323, 16.963], [9.594, 8.25, 16.865], [11.503, 10.241, 16.886], [13.504, 12.272, 16.806], [10.295, 18.341, 18.79], [12.248, 20.362, 18.79], [9.996, 14.298, 18.79], [11.95, 16.32, 18.79], [13.903, 18.341, 18.79], [8.64, 20.362, 18.79], [7.744, 8.234, 18.79], [9.698, 10.256, 18.79], [11.651, 12.277, 18.79], [13.605, 14.298, 18.79], [8.342, 16.32, 18.79], [11.353, 8.234, 18.79], [13.306, 10.256, 18.79], [8.043, 12.277, 18.79], [8.491, 18.341, 20.684], [10.444, 20.362, 20.684], [8.192, 14.298, 20.684], [10.146, 16.32, 20.684], [12.099, 18.341, 20.684], [14.052, 20.362, 20.684], [5.94, 8.234, 20.684], [7.894, 10.256, 20.684], [9.847, 12.277, 20.684], [11.801, 14.298, 20.684], [13.754, 16.32, 20.684], [9.549, 8.234, 20.684], [11.502, 10.256, 20.684], [13.456, 12.277, 20.684]]}, "structure_relaxed_by_DFT": {"cell_angstrom": [[7.217, 0.0, 0.0], [2.849, 14.149, 0.0], [0.0, 0.0, 26.184]], "elements": ["Ta", "Ta", "Ta", "Ta", "Ta", "Ta", "N", "N", "N", "N", "Ta", "Ta", "Ta", "Ta", "Ta", "Ta", "N", "N", "Ta", "Ta", "Ta", "Ta", "Ta", "Ta", "N", "N", "N", "N", "Ta", "Ta", "Ta", "Ta", "Ta", "Ta", "N", "N", "Ta", "Ta", "Ta", "Ta", "Ta", "Ta", "N", "N", "N", "N", "Ta", "Ta", "Ta", "Ta", "Ta", "Ta", "N", "N", "Ta", "Ta", "Ta", "Ta", "Ta", "Ta", "N", "N", "N", "N", "Ta", "Ta", "Ta", "Ta", "Ta", "Ta", "N", "N", "Rh", "Rh", "Rh", "Rh", "Rh", "Rh", "Rh", "Rh", "Rh", "Rh", "Rh", "Rh", "Rh", "Rh", "Rh", "Rh", "Rh", "Rh", "Rh", "Rh", "Rh", "Rh", "Rh", "Rh", "Rh", "Rh", "Rh", "Rh", "Rh", "Rh", "Rh", "Rh", "Rh", "Rh", "Rh", "Rh", "Rh", "Rh", "Rh", "Rh", "Rh", "Rh", "Rh", "Rh", "Rh", "Rh", "Rh", "Rh", "Rh", "Rh", "Rh", "Rh", "Rh", "Rh", "Rh", "Rh"], "positions_angstrom": [[1.958, 1.602, 5.676], [3.382, 8.676, 5.676], [7.266, 3.865, 5.649], [8.69, 10.94, 5.649], [5.224, 6.359, 5.649], [6.648, 13.434, 5.649], [7.007, 1.796, 5.5], [8.431, 8.871, 5.5], [3.145, 6.513, 5.501], [4.569, 13.588, 5.501], [2.906, 4.387, 5.88], [4.33, 11.462, 5.88], [4.875, 1.981, 5.88], [6.3, 9.056, 5.88], [8.278, 6.776, 5.95], [9.702, 13.851, 5.95], [6.759, 5.533, 6.813], [8.183, 12.608, 6.813], [5.252, 4.3, 7.81], [6.677, 11.374, 7.81], [7.16, 1.908, 7.843], [8.584, 8.983, 7.843], [3.284, 6.642, 7.844], [4.708, 13.716, 7.844], [3.113, 4.486, 7.971], [4.538, 11.561, 7.971], [5.013, 2.166, 7.97], [6.437, 9.24, 7.97], [4.836, 0.018, 8.198], [6.26, 7.093, 8.198], [0.973, 4.736, 8.197], [2.398, 11.811, 8.197], [2.894, 2.368, 8.208], [4.318, 9.442, 8.208], [1.424, 1.166, 9.18], [2.849, 8.241, 9.18], [8.581, 7.032, 10.166], [10.006, 14.109, 10.142], [3.305, 4.671, 10.171], [4.767, 11.766, 10.162], [5.238, 2.354, 10.183], [6.658, 9.41, 10.166], [5.03, 0.196, 10.355], [6.461, 7.271, 10.344], [1.153, 4.909, 10.36], [2.612, 11.984, 10.335], [0.923, 2.767, 10.473], [2.381, 9.853, 10.459], [2.889, 0.373, 10.491], [4.32, 7.485, 10.476], [6.231, 5.14, 10.539], [7.676, 12.196, 10.504], [4.725, 3.935, 11.571], [6.204, 10.964, 11.535], [3.261, 2.677, 12.66], [4.692, 9.805, 12.612], [5.174, 0.35, 12.495], [6.546, 7.392, 12.494], [1.32, 4.998, 12.526], [2.778, 12.091, 12.459], [1.126, 2.874, 12.538], [2.604, 9.98, 12.614], [3.025, 0.558, 12.63], [4.448, 7.715, 12.638], [4.221, 5.619, 12.849], [5.849, 12.562, 12.904], [6.265, 3.266, 12.887], [7.722, 10.203, 12.862], [0.957, 0.789, 12.878], [2.34, 7.894, 12.804], [8.081, 6.721, 13.602], [9.439, 13.624, 13.574], [10.369, 18.305, 15.024], [12.334, 20.231, 14.888], [10.155, 14.37, 15.234], [12.001, 16.321, 15.072], [13.941, 18.2, 14.842], [8.638, 20.153, 14.86], [7.755, 8.278, 14.878], [9.774, 10.214, 14.755], [11.574, 12.204, 14.831], [13.624, 14.334, 14.809], [8.361, 16.161, 14.822], [11.511, 8.152, 14.818], [13.312, 10.274, 14.833], [8.028, 12.268, 14.518], [8.518, 18.278, 16.848], [10.5, 20.327, 16.855], [8.134, 14.165, 16.822], [10.161, 16.296, 16.89], [12.193, 18.329, 16.861], [14.099, 20.29, 16.811], [5.984, 8.188, 16.84], [7.934, 10.17, 16.77], [9.804, 12.15, 16.808], [11.921, 14.262, 16.899], [13.841, 16.291, 16.859], [9.642, 8.203, 16.789], [11.516, 10.202, 16.803], [13.515, 12.209, 16.759], [10.341, 18.304, 18.703], [12.294, 20.325, 18.703], [10.042, 14.261, 18.703], [11.996, 16.283, 18.703], [13.949, 18.304, 18.703], [8.686, 20.325, 18.703], [7.791, 8.197, 18.703], [9.744, 10.219, 18.703], [11.698, 12.24, 18.703], [13.651, 14.261, 18.703], [8.388, 16.283, 18.703], [11.399, 8.197, 18.703], [13.352, 10.219, 18.703], [8.089, 12.24, 18.703], [8.537, 18.304, 20.598], [10.49, 20.325, 20.598], [8.238, 14.261, 20.598], [10.192, 16.283, 20.598], [12.145, 18.304, 20.598], [14.099, 20.325, 20.598], [5.986, 8.197, 20.598], [7.94, 10.219, 20.598], [9.893, 12.24, 20.598], [11.847, 14.261, 20.598], [13.8, 16.283, 20.598], [9.595, 8.197, 20.598], [11.548, 10.219, 20.598], [13.502, 12.24, 20.598]]}, "notes_on_the_results": {"warnings": ["By PET-MAD's energies of known phases, these two would react, by 0.36 eV an atom. This is their contact before any new phase has grown."]}, "run_times": ["search of a film's placings with PET-MAD (128 atoms): 150 s on 16 vCPUs (AMD EPYC).", "r²SCAN+rVV10 relaxation of a slab, 5 runs (56 to 128 atoms): 26 to 877 s each on 16 vCPUs (AMD EPYC, Intel Xeon)."]}